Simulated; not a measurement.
{"formula": "C18H30CoN8O10", "space_group": "P-1", "property": "electric field gradients and quadrupole couplings", "method": {"name": "r²SCAN+rVV10", "program": "dft", "known_error": "In our tests on 74 crystals, none a known magnet or with a U, 83 quadrupole couplings lay typically 10% from the measured ones, but small ones can be far off, and in four salts with nearly degenerate d orbitals Fe's Mössbauer splittings were mostly 1.6 to 3 times too large."}, "notes": ["The gradients are for atoms at rest. Vzz is the tensor's principal value of largest size. A coupling is the size of eQVzz/h, for the isotope's tabulated quadrupole moment Q (Stone, IAEA, INDC(NDS)-0833, 2021). A site's number counts its element's sites in the structure's order.", "The gradients are those of the magnetic state, whose order, uneven filling of the orbitals or slight distortion can give a site a gradient or an asymmetry that the structure's symmetry forbids. Where it makes a site's atoms differ, the largest is given. An NQR line leaves out the hyperfine field of that order, which would split it.", "Our tests had no ²H, and no ¹⁴N in a molecule. Where water or a CH₃, NH₃ or NH₄ group turns, a measured coupling is an average, and can be far smaller.", "The remaining notes are on the crystal's structure and ground state.", "Without a U, the gap in r²SCAN+rVV10 of a compound with moments on an open d shell can be several times too narrow.", "r²SCAN+rVV10 can choose the wrong magnetic order, or give one to a crystal that really has none."], "caution": "Some of these results are doubtful; see the notes after them.", "structure": {"cell": {"a": 7.74, "b": 8.722, "c": 9.939, "alpha": 66.25, "beta": 70.4, "gamma": 81.76}, "sites": [["Co", "1a", 0, 0, 0], ["C", "2i", 0.0661, 0.3901, 0.169], ["C", "2i", 0.1042, 0.5347, 0.7881], ["C", "2i", 0.1092, 0.3614, 0.8286], ["C", "2i", 0.2021, 0.6607, 0.0494], ["C", "2i", 0.2045, 0.968, 0.3927], ["C", "2i", 0.2209, 0.4891, 0.0888], ["C", "2i", 0.2547, 0.3963, 0.4473], ["C", "2i", 0.2696, 0.6344, 0.7097], ["C", "2i", 0.4044, 0.9663, 0.3037], ["O", "2i", 0.1222, 0.2973, 0.5215], ["O", "2i", 0.1345, 0.0168, 0.7737], ["O", "2i", 0.252, 0.0296, 0.0195], ["O", "2i", 0.4515, 0.8782, 0.2213], ["O", "2i", 0.4851, 0.9485, 0.6868], ["N", "2i", 0.0389, 0.7347, 0.0897], ["N", "2i", 0.2371, 0.5614, 0.4054], ["N", "2i", 0.4276, 0.3305, 0.4073], ["N", "2i", 0.4267, 0.5669, 0.6682], ["H", "2i", 0.0749, 0.2565, 0.1952], ["H", "2i", 0.1245, 0.1206, 0.6866], ["H", "2i", 0.1084, 0.6109, 0.4335], ["H", "2i", 0.1218, 0.0017, 0.3149], ["H", "2i", 0.1623, 0.8419, 0.476], ["H", "2i", 0.1754, 0.054, 0.4523], ["H", "2i", 0.2389, 0.299, 0.7964], ["H", "2i", 0.2686, 0.9891, 0.7482], ["H", "2i", 0.2541, 0.7678, 0.6883], ["H", "2i", 0.3038, 0.9536, 0.1007], ["H", "2i", 0.3185, 0.7438, 0.9818], ["H", "2i", 0.3545, 0.4341, 0.0527], ["H", "2i", 0.3464, 0.6381, 0.3408], ["H", "2i", 0.359, 0.0678, 0.9239], ["H", "2i", 0.44, 0.21, 0.4106]], "relaxed_in": "r²SCAN+rVV10", "starting_structure": "a measured one from the Crystallography Open Database"}, "values": {"sites": {"Co": {"Vzz_1e21_V_per_m2": 11.5, "asymmetry": 0.89, "Vzz_axis": "at 46° to its shortest bond (to O)", "isotope": "59Co", "quadrupole_coupling_size_MHz": 117, "highest_NQR_line_MHz": 22.9}, "C1": {"Vzz_1e21_V_per_m2": 3.63, "asymmetry": 0.07}, "C2": {"Vzz_1e21_V_per_m2": 2.72, "asymmetry": 0.29}, "C3": {"Vzz_1e21_V_per_m2": 3.06, "asymmetry": 0.76}, "C4": {"Vzz_1e21_V_per_m2": 2.75, "asymmetry": 0.85}, "C5": {"Vzz_1e21_V_per_m2": 0.7, "asymmetry": 0.83}, "C6": {"Vzz_1e21_V_per_m2": 2.82, "asymmetry": 0.16}, "C7": {"Vzz_1e21_V_per_m2": 2.55, "asymmetry": 0.41}, "C8": {"Vzz_1e21_V_per_m2": 1.9, "asymmetry": 0.45}, "C9": {"Vzz_1e21_V_per_m2": 4.2, "asymmetry": 0.4}, "O1": {"Vzz_1e21_V_per_m2": 12.0, "asymmetry": 0.97, "isotope": "17O", "quadrupole_coupling_size_MHz": 7.43, "highest_NQR_line_MHz": 1.98}, "O2": {"Vzz_1e21_V_per_m2": -12.1, "asymmetry": 0.7, "isotope": "17O", "quadrupole_coupling_size_MHz": 7.49, "highest_NQR_line_MHz": 2.08}, "O3": {"Vzz_1e21_V_per_m2": -13.0, "asymmetry": 0.67, "isotope": "17O", "quadrupole_coupling_size_MHz": 8.08, "highest_NQR_line_MHz": 2.25}, "O4": {"Vzz_1e21_V_per_m2": -11.8, "asymmetry": 0.72, "isotope": "17O", "quadrupole_coupling_size_MHz": 7.28, "highest_NQR_line_MHz": 2.02}, "O5": {"Vzz_1e21_V_per_m2": -12.3, "asymmetry": 0.53, "isotope": "17O", "quadrupole_coupling_size_MHz": 7.63, "highest_NQR_line_MHz": 2.18}, "N1": {"Vzz_1e21_V_per_m2": -7.44, "asymmetry": 0.23, "isotope": "14N", "quadrupole_coupling_size_MHz": 3.68, "highest_NQR_line_MHz": 2.97}, "N2": {"Vzz_1e21_V_per_m2": -7.02, "asymmetry": 0.39, "isotope": "14N", "quadrupole_coupling_size_MHz": 3.47, "highest_NQR_line_MHz": 2.94}, "N3": {"Vzz_1e21_V_per_m2": -9.27, "asymmetry": 0.59, "isotope": "14N", "quadrupole_coupling_size_MHz": 4.58, "highest_NQR_line_MHz": 4.11}, "N4": {"Vzz_1e21_V_per_m2": -11.1, "asymmetry": 0.21, "isotope": "14N", "quadrupole_coupling_size_MHz": 5.49, "highest_NQR_line_MHz": 4.41}, "H1": {"Vzz_1e21_V_per_m2": 2.83, "asymmetry": 0.06, "isotope": "2H", "quadrupole_coupling_size_MHz": 0.196, "highest_NQR_line_MHz": 0.15}, "H2": {"Vzz_1e21_V_per_m2": 3.27, "asymmetry": 0.12, "isotope": "2H", "quadrupole_coupling_size_MHz": 0.226, "highest_NQR_line_MHz": 0.176}, "H3": {"Vzz_1e21_V_per_m2": 2.98, "asymmetry": 0.21, "isotope": "2H", "quadrupole_coupling_size_MHz": 0.206, "highest_NQR_line_MHz": 0.165}, "H4": {"Vzz_1e21_V_per_m2": 2.75, "asymmetry": 0.03, "isotope": "2H", "quadrupole_coupling_size_MHz": 0.19, "highest_NQR_line_MHz": 0.144}, "H5": {"Vzz_1e21_V_per_m2": 2.82, "asymmetry": 0.03, "isotope": "2H", "quadrupole_coupling_size_MHz": 0.195, "highest_NQR_line_MHz": 0.147}, "H6": {"Vzz_1e21_V_per_m2": 2.75, "asymmetry": 0.04, "isotope": "2H", "quadrupole_coupling_size_MHz": 0.19, "highest_NQR_line_MHz": 0.144}, "H7": {"Vzz_1e21_V_per_m2": 2.76, "asymmetry": 0.07, "isotope": "2H", "quadrupole_coupling_size_MHz": 0.191, "highest_NQR_line_MHz": 0.146}, "H8": {"Vzz_1e21_V_per_m2": 2.64, "asymmetry": 0.14, "isotope": "2H", "quadrupole_coupling_size_MHz": 0.182, "highest_NQR_line_MHz": 0.143}, "H9": {"Vzz_1e21_V_per_m2": 2.65, "asymmetry": 0.09, "isotope": "2H", "quadrupole_coupling_size_MHz": 0.183, "highest_NQR_line_MHz": 0.141}, "H10": {"Vzz_1e21_V_per_m2": 3.44, "asymmetry": 0.12, "isotope": "2H", "quadrupole_coupling_size_MHz": 0.238, "highest_NQR_line_MHz": 0.185}, "H11": {"Vzz_1e21_V_per_m2": 2.79, "asymmetry": 0.08, "isotope": "2H", "quadrupole_coupling_size_MHz": 0.193, "highest_NQR_line_MHz": 0.149}, "H12": {"Vzz_1e21_V_per_m2": 2.91, "asymmetry": 0.07, "isotope": "2H", "quadrupole_coupling_size_MHz": 0.201, "highest_NQR_line_MHz": 0.154}, "H13": {"Vzz_1e21_V_per_m2": 3.39, "asymmetry": 0.15, "isotope": "2H", "quadrupole_coupling_size_MHz": 0.234, "highest_NQR_line_MHz": 0.184}, "H14": {"Vzz_1e21_V_per_m2": 2.7, "asymmetry": 0.16, "isotope": "2H", "quadrupole_coupling_size_MHz": 0.187, "highest_NQR_line_MHz": 0.148}, "H15": {"Vzz_1e21_V_per_m2": 2.83, "asymmetry": 0.25, "isotope": "2H", "quadrupole_coupling_size_MHz": 0.196, "highest_NQR_line_MHz": 0.159}}}, "ground_state": {"method": "r²SCAN+rVV10", "program": "dft", "energy_above_hull_meV_per_atom": 156, "magnetic_order": "ferromagnetic", "kind_of_order_is_decided_in_this_method": false}, "notes_on_the_results": {"notes": ["By Löwdin's projections, Co's d orbitals hold 7.26 electrons, and dxy + dx²−y² − (dxz + dyz)/2 − dz² is +0.40, with z along the axis of Vzz. These counts move charge from anions to cations, so they compare only between sites with like neighbours, and to about 0.03 electron. A positive imbalance makes Vzz more positive, but uneven p orbitals, which aren't counted, often outweigh it.", "Where the asymmetry is near 1, Vzz's sign and axis say little.", "The remaining notes are on the crystal's structure and ground state.", "Its volume ends 5% smaller than in the measured structure from which it began. The calculation leaves out thermal and zero-point expansion.", "The magnetic order is undecided, since the lowest states are too close to rank with confidence. The spins lie 7.7 Å or more apart and hardly couple, so they would be paramagnetic at all but the lowest temperatures."]}, "run_times": {"this_property": ["r²SCAN+rVV10 single point with electric field gradients (67 atoms, 72 k-points, spin-polarised): 1.9 min on 16 vCPUs (AMD EPYC).", "r²SCAN+rVV10 single point (67 atoms, 72 k-points, spin-polarised): 2.6 min on 16 vCPUs (AMD EPYC).", "Together these used 71 vCPU-minutes."]}}